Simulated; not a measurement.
{"formula": "La2Ni2Cu3", "space_group": "C2/m", "property": "relaxed structure and formation energy", "method": {"name": "r²SCAN", "program": "dft", "known_error": "On alloys and other crystals with few anions or none in our tests, it missed measured formation enthalpies by 0.05 eV per atom and volumes by 1.5% on average. Its competing phases and elements may have used any of our builds. Put on one zero, their energies agreed within 0.13 meV per atom in nine of ten, but about one magnetic run in fifty ended in another state."}, "notes": ["A learned potential took the relaxation's first steps, and DFT finished it. No distortion of lower symmetry was looked for, except any that an order of spins or orbitals brings, so the crystal may be unstable against one.", "The hull is built from a list of measured and predicted phases of these elements, in the same method. Most of those were relaxed by a learned potential and then loosely by DFT, which in a few left the potential's cell as it was.", "In our tests the cohesive energies of 22 transition metals missed by 0.4 eV per atom on average, and a compound carries its elements' errors in proportion.", "The states at the Fermi level are averaged over about 0.1 eV.", "A label such as Cu1 counts that element's sites, in the structure's order.", "The formation energy is relative to double hcp La, ferromagnetic fcc Ni and fcc Cu."], "structure": {"cell": {"a": 10.169, "b": 4.108, "c": 6.552, "beta": 103.14}, "sites": [["La", "4i", 0.3323, 0, 0.2958], ["Ni", "4i", 0.0604, 0, 0.3686], ["Cu", "2a", 0, 0, 0], ["Cu", "4i", 0.4067, 0, 0.8214]], "relaxed_in": "r²SCAN", "before_relaxation": {"source": "a calculated one from the Alexandria database", "space_group": "C2/m", "cell": {"a": 10.22, "b": 4.131, "c": 6.578, "beta": 102.81}, "sites": [["La", "4i", 0.3352, 0, 0.295], ["Ni", "4i", 0.0642, 0, 0.3715], ["Cu", "2a", 0, 0, 0], ["Cu", "4i", 0.4007, 0, 0.8197]]}}, "values": {"formation_energy_eV_per_atom": -0.193, "energy_above_hull_meV_per_atom": 28, "cohesive_energy_eV_per_atom": 4.32, "band_gap_eV": 0.0, "states_at_fermi_level_per_eV_per_atom": 0.56, "unenhanced_sommerfeld_coefficient_mJ_per_K2_per_mol_of_atoms": 1.33, "density_g_per_cm3": 7.3, "volume_Å3_per_atom": 19.04, "magnetic_order": "none", "dimensions_of_bonding": 3, "is_polar": false, "nearest_neighbours_Å": {"Ni–Ni": 2.33, "Ni–Cu": 2.35, "Cu–Cu": 2.45, "La–Ni": 2.91}, "neighbours": {"La": "5 Ni (1 at 2.91, 2 at 3.03 and 2 at 3.05 Å), 8 Cu at 2.93 to 3.52 Å and 1 La at 3.83 Å", "Ni": "1 Ni at 2.33 Å, 3 Cu (1 at 2.35 and 2 at 2.46 Å) and 5 La (1 at 2.91, 2 at 3.03 and 2 at 3.05 Å)", "Cu1": "2 Ni at 2.35 Å, 4 Cu at 2.45 Å and 6 La (2 at 3.49 and 4 at 3.52 Å) [distorted icosahedron]", "Cu2": "3 Cu (2 at 2.45 and 1 at 2.66 Å), 2 Ni at 2.46 Å and 5 La at 2.93 to 3.36 Å"}, "lowest_mixture_of_other_formulas": [{"formula": "LaCu2", "space_group": "P6/mmm", "share_of_atoms": 0.468, "formation_energy_eV_per_atom": -0.195, "structure_is_from": "the Materials Project"}, {"formula": "La7Ni16", "space_group": "I-42m", "share_of_atoms": 0.299, "formation_energy_eV_per_atom": -0.278, "structure_is_from": "the Materials Project"}, {"formula": "LaNi2Cu3", "space_group": "P6/mmm", "share_of_atoms": 0.234, "formation_energy_eV_per_atom": -0.204, "structure_is_from": "the Materials Project"}], "energy_above_that_mixture_meV_per_atom": 28}, "notes_on_the_results": {"notes": ["Another structure of this formula, one from Alexandria in space group C2/m too, is level with the crystal, and its volume is about 7% smaller.", "No lower state came from starting with parallel or opposed spins."]}, "run_times": {"relaxation_and_ground_state": ["The learned potential PET-OMat, first guess at the structure, which DFT may not use (7 atoms): 9 s on 4 vCPUs (Intel Xeon).", "r²SCAN single point, 7 runs (7 atoms): from 11 s (288 k-points, light settings) to 55 s (288 k-points, spin-polarised, light settings) on 4 vCPUs, summing to 3.3 min.", "r²SCAN single point, 5 runs: from 12 s (7 atoms, 768 k-points) to 26 s (14 atoms, 144 k-points, spin-polarised, light settings) on 16 vCPUs (AMD EPYC), summing to 91 s.", "r²SCAN relaxation (7 atoms, 288 k-points, 6 steps): 13 s on 16 vCPUs (AMD EPYC).", "r²SCAN single point with band energies (7 atoms, 360 k-points, bands at 432 k-points): 11 s on 16 vCPUs (AMD EPYC).", "Together these used 44 vCPU-minutes."]}}